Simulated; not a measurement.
{"formula": "ZrS2", "space_group": "R-3m", "property": "lattice thermal conductivity", "of": {"temperature_K": 300}, "method": {"name": "the phonons' Boltzmann equation with three-phonon, four-phonon and isotope scattering, and wave-like tunnelling between branches, on forces from r²SCAN+rVV10", "program": "The DFT code, phono3py 4.13 and FourPhonon 1.3, with our own scripts for the force constants", "known_error": "In our test of r²SCAN+rVV10 near 300 K on 14 crystals of layers or chains, and none of molecules, it was typically a factor of 1.4 from the measured value, and mostly too high."}, "notes": ["The conductivity is a mean over directions, for the perfect lattice as it is at 0 K, whether or not that survives to this temperature.", "The force constants were fitted to the forces in 124 randomly displaced supercells, with Born charges found by perturbation theory with r²SCAN.", "Across weak bonds the value is the least sure: in three layered crystals, other random supercells moved it by 11 to 24%, and the ratio of the best direction to the worst by up to 37%.", "The strongest bonds set the cubic forces' share, which says little of a loosely held atom.", "The carriers' medians are weighted by the heat that each mode carries, and that of the free path needn't be the product of the other two. These medians follow whichever modes still carry the heat, so more scattering can raise them.", "The carriers' speed along a direction is only its part that way, and the figures that name no direction are of the mean.", "Branches are counted from the lowest at each wavevector.", "The phonons' mesh has 2,025 wavevectors, and a listed mode's share of the heat is that of all its equivalent wavevectors together. The modes nearest Γ also stand for the longer waves that the mesh misses, so their shares, and those of the lowest frequencies, depend on the mesh.", "Tunnelling between branches is in the conductivity, and is left out of the shares of the heat and of the medians.", "The grains' walls are taken to scatter every phonon. The values by axis within one grain include tunnelling.", "An element's sites are numbered in the order in which the structure lists them.", "Wavevectors q are in the reciprocal axes of the conventional cell.", "The remaining notes are on the crystal's structure and ground state.", "The gap in r²SCAN+rVV10 is typically 20 to 30% too narrow, by our tests."], "caution": "Some of these results are doubtful; see the notes after them.", "values": {"conductivity_W_per_m_K": 10, "conductivity_by_axis_W_per_m_K": {"a": 14, "b": 14, "c": 2.4}, "isotopically_pure_conductivity_W_per_m_K": 10, "conductivity_in_100_nm_grains_W_per_m_K": 5.8, "conductivity_by_axis_within_one_100_nm_grain_W_per_m_K": {"a": 8.0, "b": 8.0, "c": 1.3}, "frequency_below_which_heat_is_carried_in_100_nm_grains_cm-1": {"50%": 85, "90%": 163}, "percent_of_heat_by_the_lowest_three_branches_in_100_nm_grains": 33, "lattice_thermal_diffusivity_mm2_per_s": 6.2, "isochoric_heat_capacity_MJ_per_m3_K": 1.62, "heat_carriers": {"median_free_path_nm": 55, "median_speed_km_per_s": 3.6, "median_lifetime_ps": 13, "percent_of_heat_capacity_that_carries_half_the_heat": 1.7}, "heat_carriers_along_the_best_direction": {"median_speed_km_per_s": 3.3, "median_lifetime_ps": 11, "percent_of_heat_capacity_that_carries_half_the_heat": 0.84}, "heat_carriers_along_the_worst_direction": {"median_speed_km_per_s": 1.9, "median_lifetime_ps": 42, "percent_of_heat_capacity_that_carries_half_the_heat": 0.21}, "frequency_below_which_heat_is_carried_cm-1": {"50%": 50, "90%": 150}, "percent_of_heat_by_frequency_cm-1": {"0 to 40": 24, "40 to 60": 30, "60 to 80": 8, "80 to 100": 7, "100 to 120": 11, "120 to 140": 7, "140 to 160": 6, "160 to 180": 3, "over 180": 4}, "percent_of_heat_by_branch": {"1": 12, "2": 14, "3": 10, "4": 22, "5": 21, "6": 16, "7 to 18": 4}, "modes_that_carry_the_most_heat": [{"branch": 4, "at": "q = (1/15, 0, 0)", "equivalent_wavevectors": 6, "frequency_cm-1": 44, "speed_km_per_s": 6.1, "lifetime_ps": 44, "percent_of_heat": 3.4}, {"branch": 4, "at": "q = (0, 1/15, 1/3)", "equivalent_wavevectors": 6, "frequency_cm-1": 44, "speed_km_per_s": 6.1, "lifetime_ps": 47, "percent_of_heat": 3.0}, {"branch": 4, "at": "q = (1/15, 0, 1/3)", "equivalent_wavevectors": 6, "frequency_cm-1": 44, "speed_km_per_s": 6.0, "lifetime_ps": 42, "percent_of_heat": 2.6}, {"branch": 2, "at": "q = (1/15, 0, 0)", "equivalent_wavevectors": 6, "frequency_cm-1": 27, "speed_km_per_s": 3.6, "lifetime_ps": 95, "percent_of_heat": 2.6}, {"branch": 2, "at": "q = (1/15, 0, 1/3)", "equivalent_wavevectors": 6, "frequency_cm-1": 26, "speed_km_per_s": 3.6, "lifetime_ps": 100, "percent_of_heat": 2.3}, {"branch": 4, "at": "q = (0, 1/15, 2/3)", "equivalent_wavevectors": 6, "frequency_cm-1": 44, "speed_km_per_s": 6.0, "lifetime_ps": 45, "percent_of_heat": 2.1}, {"branch": 2, "at": "q = (0, 1/15, 1/3)", "equivalent_wavevectors": 6, "frequency_cm-1": 27, "speed_km_per_s": 3.6, "lifetime_ps": 83, "percent_of_heat": 1.9}, {"branch": 4, "at": "q = (1/15, 0, 2/3)", "equivalent_wavevectors": 6, "frequency_cm-1": 45, "speed_km_per_s": 5.8, "lifetime_ps": 36, "percent_of_heat": 1.6}], "heat_capacity_weighted_anharmonic_linewidth_percent_of_frequency": 4.4, "cubic_forces_at_classical_thermal_displacements_percent_of_harmonic": 17, "four_phonon_percent_of_heat_carrying_phonons_scattering": 9, "tunnelling_percent_of_conductivity": 1}, "measured": ["Measured on ZrS2 (P-3m1): thermal conductivity 2.22 W/(m K)."], "structure": {"cell": {"a": 3.676, "c": 35.553}, "sites": [["Zr", "6c", 0, 0, 0.0824], ["S", "6c", 0, 0, 0.2104], ["S", "6c", 0, 0, 0.3752]], "relaxed_in": "r²SCAN+rVV10", "starting_structure": "a calculated one from the Alexandria database"}, "ground_state": {"method": "r²SCAN+rVV10", "program": "dft", "energy_above_hull_meV_per_atom": 0, "magnetic_order": "none"}, "notes_on_the_results": {"notes": ["The conductivity would be 13% higher without four-phonon scattering, and 5% lower in the relaxation-time approximation.", "Our own correction for the longest sound waves, which phono3py's mesh samples poorly, gives 9% of the conductivity.", "By the fitted force constants, the lowest optical mode at Γ is 25 cm⁻¹, moving the atoms mostly perpendicular to c, with 61% of its kinetic energy on Zr and 39% on S (20% on S1 and 19% on S2); and the lowest mode of the waves that double the cell, at q = (0, 0, 3/2), is 14 cm⁻¹, moving the atoms mostly perpendicular to c, with 59% of its kinetic energy on Zr and 41% on S (21% on S2 and 20% on S1). Under 40 cm⁻¹ the fit can be off by tens of cm⁻¹, and can hide a weak instability. A mode can be low because its atoms are heavy, so these shares needn't show which atom is held most loosely.", "At 300 K its phonons are strongly damped. Heat then also shifts their frequencies, which is left out, and can change the value by a third or more.", "A separate calculation of its harmonic spectrum, by frozen waves, found no imaginary mode at its own wavevectors."]}, "run_times": {"this_property": ["Drawing of randomly displaced supercells: 1 s on 4 vCPUs (AMD EPYC).", "r²SCAN+rVV10 single point, 98 runs: from 5 s (18 atoms, 32 k-points) to 12 s (30 atoms, 24 k-points) on 16 vCPUs (AMD EPYC), summing to 12 min.", "r²SCAN+rVV10 single point, 30 runs (18 atoms): from 10 s to 14 s (both of those: 18 k-points) on 4 vCPUs (AMD EPYC), summing to 6.4 min.", "r²SCAN DFPT permittivity and Born charges with their ground state (6 atoms, 121 k-points, 392-point k-mesh for the density and further k-points of its own for the field's response): 46 s on 4 vCPUs (AMD EPYC).", "phono3py and FourPhonon, phonon Boltzmann transport with three-phonon scattering and randomly sampled four-phonon processes, after a fit of force constants to given forces (6 atoms, 2,025 three-phonon q-points): 2.0 min on 16 vCPUs (AMD EPYC).", "Together these used 4.3 vCPU-hours."]}}